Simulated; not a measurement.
{"film": "amorphous InGaZnO₄", "defect": "two H in an oxygen vacancy", "series": "Pairs of H in oxygen vacancies in amorphous InGaZnO₄, from site to site", "method": "Plane-wave PAW DFT in our DFT code, at the one k-point (¼, ¼, ¼) and at the film's own fixed lattice. r²SCAN found the structures, with the middle of a smooth cutoff at 330 eV in the searches and then at 540 eV. HSE06, DD-PBE0 and HISS are single points at those structures, at 510 eV. DD-PBE0 has 1/ε∞ = 0.276 of exact exchange, by the film's calculated ε∞, and HISS is a double range-separated hybrid. An even number of electrons was relaxed without spin, and then tested for a lower magnetic state in r²SCAN, but in the hybrids only at saddles with a narrow gap. \"HSE06, relaxed\" is no single point, but has each structure converged again in HSE06. At each charge DFT relaxed starting structures about the site, and for a full shell that stayed there a learned potential proposed more. The lowest form at the site was taken, which needn't be the lowest in the cell. Where hops were searched, it then settled, step by step, into any lower minimum that it reaches with its electrons kept, either over less than 0.2 eV or, if that minimum is no hop away, by a way no higher than its lowest hop. Values are for the settled form unless they say otherwise. At charge 0 only forms with both H on metals were searched, and others may lie lower. At +2, which was searched less widely, the pair is H₂, or one H on metal with a hydroxyl near it. A formation energy has the Fermi level at the conduction edge, counts O from ½O₂ and H from ½H₂ at rest, and has Kumagai and Oba's correction for a charge's images. A level (q/q′) is the Fermi level at which those charges tie. Levels are counted from the same method's conduction edge in the perfect cell, with its atoms at rest, so a negative one is in the gap and a positive one in the band. That edge is at Γ, from a 2×2×2 mesh. Electrons that spread over more than a quarter of the atoms are the band's, and give no value. Atoms' shares and charges, lengths and harmonic wavenumbers are r²SCAN's. A free energy adds the ideal gas and three modes for each atom that comes or goes, and no other change in the film's vibrations or edges. To see whether the glass itself had relaxed, each full shell's form was undone, with any missing O put back in the best of up to 25 holes. A form one hop away wasn't, and may include such a gain. It's the end of one of the lowest few hops, and others may end lower. In, Ga and Zn count as bonded to O within 2.65, 2.35 and 2.5 Å, and to H within 2.45, 2.2 and 2.25. A bond to O is broken or made if it passes that by 0.15 Å on both sides. Coordinates are in Å from the O, the vacant site, the H or the middle of two H.", "film's_making": "The film is modelled by 8 cubic, periodic and stoichiometric cells of 168 atoms, with no surface and no hydrogen of their own. A learned potential cooled each from a melt, at 10 K/ps from 1,900 to 700 K, at no pressure. r²SCAN relaxed the cells to zero pressure, though a cube keeps a shear stress of about 1 GPa, and aged them: it put a vacancy (neutral, and +2) or a proton at each O, or a hydride beside each metal atom, relaxed, undid that and relaxed again, and kept any form that was over 0.04 eV lower with no O–O or metal–metal bond. A wider search can still find lower ones. A sputtered or ALD film isn't made so, and its structure may differ.", "known_errors": "At 34 sites r²SCAN's search was repeated with twice the effort and another seed. Of their 60 forms, 49 kept their energy within 0.05 eV. Seven came out lower, by up to 0.4 eV (about 30% of r²SCAN's gap), and four higher, by up to 0.75. Forms in five compositions were relaxed again in cells eight times as large, in r²SCAN at the lower cutoff and with no new search. Some bare vacancies then gave their electrons to the band, and fell by 0.4 to 1.5 eV (30% of r²SCAN's gap or more), so the small cell can hold forms that a film wouldn't. They were all three neutral ones whose filled level lay within 0.3 eV of the conduction edge, three of 13 from there to 0.7, and seven of nine at +1 within 0.6, but none of 13 deeper forms. With electrons kept at the defect, 39 levels moved by 0.05 eV (root mean square; 4% of that gap), and 81 formation energies by 0.06, but 20 others, in which more than five atoms move over 0.5 Å, by 0.18 (15%). At the same structures, 16 r²SCAN levels differed in VASP by 0.04 eV, and 40 formation energies by 0.07 (root mean squares; 3 and 5% of the gap). From each method's conduction edge, 29 levels lay on average 0.57 eV higher in r²SCAN than in the RPA with G₀W₀'s edge, and 0.40 higher in HSE06 (19 and 14% of G₀W₀'s gap). DD-PBE0's and HISS's differed from the RPA's by 2 and 5% of it (root mean squares), though their gaps are 17% wider.", "lab_check": "We found no measured thermodynamic level or formation energy of this defect in an amorphous film, so those and their trends with composition are unchecked. HSE06's gap of amorphous InGaZnO₄ is 21% under measured ones, and DD-PBE0's and HISS's are 8 to 9% over.", "cell": {"atoms": "In24 Ga24 Zn24 O96", "side_Å": 12.92, "film's_density_g/cm³": 5.84}, "site": "cell 8, site 114 (Ga2Zn), an O that was chosen at random, apart from its cell's others", "that_O_in_the_perfect_film": {"its_metals_(and_how_many_O_each_has)": "Ga at 1.83 Å (4 O), Ga at 1.85 Å (4 O), Zn at 1.96 Å (4 O)", "Bader_charge_e": -1.29, "electron's_potential_energy_over_the_mean_at_O_eV": -0.32, "atoms_within_3.5_Å_xyz": "O 0.00 0.00 0.00; Ga 1.71 0.60 0.23; Ga -1.37 0.87 0.89; Zn -0.77 0.32 -1.78; O -2.12 1.69 -0.66; O 1.72 2.36 -0.39; O 2.86 -0.64 -0.51; O -0.82 1.85 2.26; O -2.20 -0.93 -1.96; O -2.84 -0.06 1.35; O 2.23 1.16 1.92; O 0.64 -3.07 0.59; O -0.33 1.80 -2.87"}, "cell's_gap_eV": {"r²SCAN": 1.45, "HSE06": 2.57, "DD-PBE0": 3.51, "HISS": 3.45, "HSE06, relaxed": 2.63}, "calculated_static_permittivity_in_the_correction": 13.1, "charges": [{"charge": "+2", "starting_structures": "31", "hydrogen_is": "one H on metal and a hydroxyl", "hydrogen": [{"nearest_O_Å": 2.782, "its_metals": "Ga at 1.71 Å (3 O), Ga at 1.75 Å (3 O)", "other_H_Å": 3.858, "Bader_charge_e": -0.46}, {"nearest_O_Å": 0.963, "next_O_Å": 2.53, "between_those_O_Å": 2.76, "nearest_O's_metals": "In at 2.12 Å (6 O), In at 2.12 Å (6 O)", "other_H_Å": 3.858, "Bader_charge_e": 0.58}], "from_the_chosen_site_Å": 1.89, "film's_change": {"furthest_move": "Ga by 1.03 Å", "move_over_0.5_Å": "1 Ga, 1 Zn, 1 In and 1 O", "bonds_broken": "2 In–O and 1 Ga–O", "bonds_made": "2 In–O and 2 Ga–O"}, "atoms_within_3.5_Å_xyz": "H 1.29 1.41 -0.29; H -1.29 -1.41 0.29; O -1.45 1.11 0.81; Ga -0.14 2.22 0.31; O -1.99 -1.46 -0.37; O 1.84 -1.71 0.03; O -1.02 0.28 -2.37; In -2.77 0.48 -0.71; Ga 1.85 -1.68 1.91; Zn -0.09 1.80 -2.67; O -0.83 3.02 -1.22; Ga 0.93 -3.17 -0.74; Zn -1.92 0.91 2.70; Ga -0.17 -1.15 -3.24", "H's_wavenumbers_cm⁻¹": [3800, 1510, 1013, 887, 646, 531], "formation_energy_eV": {"r²SCAN": 2.78, "HSE06": 3.12, "DD-PBE0": 3.95, "HISS": 4.09, "HSE06, relaxed": 3.17}, "of_which_the_images'_correction_in_r²SCAN_eV": 0.36, "to_add_for_a_free_energy_eV": {"for its O, against 0.2 bar of O₂": {"100 °C": -0.41}, "for its H, against 0.05 bar of H₂": {"100 °C": 0.75}, "note": "Those two gases can't be in equilibrium together. In H₂, water sets a far lower potential for O, which wasn't calculated."}}, {"charge": "+1", "starting_structures": "2, of which 1 trapped their charge elsewhere in the film and 1 gave electrons to the conduction band", "no_form": "r²SCAN found none here, and the hybrids weren't tried."}, {"charge": "0", "starting_structures": "39", "hydrogen_is": "two H on metals", "hydrogen": [{"nearest_O_Å": 2.63, "its_metals": "Ga at 1.62 Å (3 O), Ga at 1.88 Å (3 O)", "other_H_Å": 2.257, "Bader_charge_e": -0.44}, {"nearest_O_Å": 2.469, "its_metals": "Zn at 1.63 Å (3 O), Ga at 1.73 Å (3 O)", "other_H_Å": 2.257, "Bader_charge_e": -0.44}], "from_the_chosen_site_Å": 0.38, "film's_change": {"furthest_move": "O by 0.24 Å"}, "atoms_within_3.5_Å_xyz": "H -0.33 0.01 1.08; H 0.33 -0.01 -1.08; Ga 1.25 0.61 0.25; Zn -1.11 0.43 -1.69; Ga -1.69 0.88 1.22; O 2.60 -0.58 -0.27; O 1.24 2.41 -0.26; O -2.25 1.68 -0.41; O 1.85 1.20 1.97; O 0.29 -2.98 0.73; O -2.50 -0.86 -1.79; O -0.73 1.94 -2.79; O -1.26 1.95 2.59", "H's_wavenumbers_cm⁻¹": [1784, 1619, 1053, 837, 787, 556], "formation_energy_eV": {"r²SCAN": 4.29, "HSE06": 4.28, "DD-PBE0": 4.32, "HISS": 4.58, "HSE06, relaxed": 4.28}, "a_lower_form_one_hop_away": {"hop": "from two H on metals to one H on metal and a hydroxyl", "barrier_in_r²SCAN_eV": 1.47, "formation_energy_eV": {"r²SCAN": 3.85, "HSE06": 3.79, "DD-PBE0": 3.84, "HISS": 4.2, "HSE06, relaxed": 3.77}}, "to_add_for_a_free_energy_eV": {"for its O, against 0.2 bar of O₂": {"100 °C": -0.41}, "for its H, against 0.05 bar of H₂": {"100 °C": 0.64, "250 °C": 0.88}, "note": "Those two gases can't be in equilibrium together. In H₂, water sets a far lower potential for O, which wasn't calculated."}}], "level_(+2/0)_from_the_conduction_edge_eV": {"r²SCAN": 0.75, "HSE06": 0.58, "DD-PBE0": 0.18, "HISS": 0.24, "HSE06, relaxed": 0.56}, "that_level_with_the_lower_forms_one_hop_away_eV": {"r²SCAN": 0.53, "HSE06": 0.34, "DD-PBE0": -0.05, "HISS": 0.05, "HSE06, relaxed": 0.3}, "stable_charge_at_the_conduction_edge,_before_any_hop": {"r²SCAN": "+2", "HSE06": "+2", "DD-PBE0": "+2", "HISS": "+2", "HSE06, relaxed": "+2"}, "those_methods_agree_on_it": true, "formation_energy_of_this_site's_vacancy_with_no_H,_before_any_settling_elsewhere,_by_charge_eV": {"+2": {"r²SCAN": 3.78, "HSE06": 3.96, "DD-PBE0": 4.79, "HISS": 4.95, "HSE06, relaxed": 3.98}, "0": {"r²SCAN": 4.03, "HSE06": 3.9, "DD-PBE0": 3.97, "HISS": 4.35, "HSE06, relaxed": 3.9}}, "energy_of_filling_it_from_H₂,_for_each_H,_with_electrons_at_the_conduction_edge_eV": {"from charge 0 to 0": {"r²SCAN": 0.13, "HSE06": 0.19, "DD-PBE0": 0.17, "HISS": 0.11, "HSE06, relaxed": 0.19}, "from charge +2 to 0": {"r²SCAN": 0.26, "HSE06": 0.16, "DD-PBE0": -0.24, "HISS": -0.19, "HSE06, relaxed": 0.15}}, "notes": ["In DD-PBE0, the other charge is the stable one after that hop."], "note_on_the_runs": "A run of rough relaxations has up to four, with the time of all and the steps of the longest.", "run_times": ["rough r²SCAN relaxations of a search, in our DFT code, 29 runs (168 to 169 atoms): 45 to 738 s each on 8 vCPUs (AMD EPYC, Intel Xeon).", "relaxations with a learned potential, and not DFT, 2 runs (169 atoms): 4 to 5 s each on one shared H100.", "r²SCAN relaxation and single point, in our DFT code, 2 runs (169 atoms): 185 to 228 s each on 8 vCPUs (AMD EPYC).", "single points in HSE06, DD-PBE0, HISS, with the search for lower states, in our DFT code, 3 runs (168 to 169 atoms): 39 to 57 s each on one H200.", "HSE06 relaxation and single point, in our DFT code, 3 runs (168 to 169 atoms): 22 to 31 s each on one H200.", "r²SCAN force constants by finite differences, in our DFT code, 3 runs (168 to 169 atoms): 231 to 681 s each on 8 vCPUs (AMD EPYC).", "the molecule O₂ in each method, in our DFT code (2 atoms): 231 s on 8 vCPUs (AMD EPYC).", "the molecule H₂ in each method, in our DFT code (2 atoms): 114 s on 8 vCPUs (AMD EPYC).", "r²SCAN relaxation and single point, in our DFT code (168 atoms): 18 s on one H100.", "single points in r²SCAN, HSE06, DD-PBE0, HISS, with the search for lower states, in our DFT code (168 atoms): 133 s on one H100.", "single points in HSE06, with the search for lower states, in our DFT code (168 atoms): 36 s on one H200."]}